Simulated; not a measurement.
{"formula": "VMnRuSi", "space_group": "F-43m", "property": "optical response and colour of a metal", "method": {"name": "r²SCAN", "program": "dft", "known_error": "In our tests on 21 metals, its reflectance near 633 nm missed the measured one by 4 percentage points in the median, but by 19 to 28 in copper, TiN and AuAl₂, and in an earlier test by 38 in VN."}, "notes": ["The spectrum is that of independent particles, without local fields or spin–orbit coupling. The free electrons' damping isn't calculated, but taken as 0.1 eV. The transitions between bands are smeared by 0.1 eV, and their lifetimes, which would smooth peaks and dips, are left out.", "A reflectance is a flat surface's at normal incidence, and the colour is that of its mirror reflection in daylight. They and ε are means over polarisations. The film is free-standing and has that mean ε, and the sunlight is AM1.5G. The sphere is far smaller than the wavelength, and a value for a range is a mean over photon energy. The dip is the lowest clear local minimum from 390 to 750 nm, and its place is only rough.", "The lowest plasmon is taken as the first energy at which ε₁ rises through zero with an ε₂ under 2, or under 5 if that zero is sharp. The strongest peak of energy loss can lie far higher. Over 8 eV ε₁ often grazes zero, so the plasmon can be many eV wide, and another zero could have counted. Its energy hasn't been tested against measurement."], "structure": {"cell": {"a": 5.762}, "sites": [["V", "4a", 0, 0, 0], ["Mn", "4c", 0.25, 0.25, 0.25], ["Ru", "4d", 0.75, 0.75, 0.75], ["Si", "4b", 0.5, 0.5, 0.5]], "relaxed_in": "r²SCAN", "starting_structure": "a calculated one from the Open Quantum Materials Database"}, "values": {"unscreened_plasma_energy_of_free_electrons_eV": 1.99, "lowest_plasmon_eV": 10.36, "interband_onset_eV": 0.85, "reflectance_percent": {"450 nm": 64, "550 nm": 62, "633 nm": 63, "650 nm": 63}, "permittivity_at_633_nm": {"ε1": 28, "ε2": 49}, "dip_in_reflectance": {"wavelength_nm": 410, "reflectance_percent": 53}, "interband_ε2": {"0.5 eV": 0.36, "0.75 eV": 0.75, "1 eV": 1.7, "1.25 eV": 5.7, "1.5 eV": 23, "2 eV": 48, "3 eV": 23, "5 eV": 12}, "colour_CIELAB": {"L*": 83, "a*": -2, "b*": 0, "C*": 2}, "sunlight_absorbed_by_an_opaque_piece_percent": 41, "daylight_through_a_10_nm_film_percent": 7, "absorption_of_a_small_sphere_in_water_um2_per_um3": {"400 to 700 nm": 6.4, "700 to 1350 nm": 0.7}, "mean_interband_ε2_from_800_to_2500_nm": 5.3}, "ground_state": {"method": "r²SCAN", "program": "dft", "energy_above_hull_meV_per_atom": 3, "magnetic_order": "none"}, "notes_on_the_results": {"notes": ["The mean ε₁ first rises through zero at 0.34 eV, but with an ε₂ of 9.7 that is too damped to count as a plasmon. The lowest zero that is sharp, or has little loss, is the plasmon at 10.36 eV.", "Up to 8 eV, the mean ε₂ of the transitions between bands has local peaks of 56 at 2.4 eV, 37 at 3.2 eV and 7.3 at 7.4 eV. It first reaches 1 at 0.85 eV. A clear window, in which it stays under 1 just above the plasmon, is looked for only where the plasmon lies under 5 eV.", "Between 0.5 and 5 eV, a small sphere of it in water absorbs with its most prominent peak at 2.96 eV, where its cross-section for each volume is 13 μm² per μm³ and ε is 1.4 + 23i. By 5 eV that cross-section has risen further, to 45. The sphere's plasmon needs ε₁ near −3.5 and a small ε₂."]}, "run_times": {"this_property": ["r²SCAN single point with independent-particle optics (4 atoms, 11×11×11 k-mesh, 32 empty bands): 77 s on 4 vCPUs (AMD EPYC)."]}}